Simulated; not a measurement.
{"formula": "TaPd2Te3", "space_group": "P2_1/m", "property": "orbital make-up of the electronic states", "method": {"name": "r²SCAN+rVV10, with Löwdin's projections of the states", "program": "our DFT code", "known_error": "In our tests on 61 crystals, our DFT code and VASP agreed within 0.05 eV on a centre and 1 point on a share nine times in ten, but another choice of orbitals often changes a share by 10 to 60% of itself, and typically moves a centre by 0.1 eV, or by 0.3 for an early metal's d and 0.7 for a metal's p."}, "notes": ["Our DFT code projects the states on free atoms' orbitals, made orthogonal by Löwdin's method, and our own script averages over energy, so counts and shares are approximate.", "A shell's centre is the mean energy of the middle 80% of its filled states, over all its element's atoms, and its marks are the means around their 10% and 90% points. Its count includes its share of the bonds, so a formally empty shell has one too.", "Energies are from the Fermi level, and states are counted down to −12 eV, or −17 for Ta 5d, Te 5s and Te 5p. A shell may have gaps between its marks, so its centre is a mean and needn't be a level. Weight in a distant band can pull a mark far out, and the centre too.", "Densities of states are of both spins, and are converged to about 5%, except beside narrow peaks and in dips. Those at the Fermi level are averaged over about 0.1 eV, so beside a steep edge they take in its tail.", "The rest of the states lies in shells that aren't named, such as most elements' outer s, or in no orbital, as between the atoms. Most metals' empty p shells aren't projected on, so their neighbours' counts and shares take in part of that weight.", "These states are calculated without spin–orbit coupling, which would split Ta 5d and Te 5p."], "values": {"filled_shells": {"Pd 4d": {"electrons_per_atom": 9.3, "centre_eV": -3.26, "lower_mark_eV": -5.1, "upper_mark_eV": -1.2}, "Ta 5d": {"electrons_per_atom": 4.0, "centre_eV": -2.74, "lower_mark_eV": -6.9, "upper_mark_eV": -0.7}, "Te 5s": {"electrons_per_atom": 1.8, "centre_eV": -11.45, "lower_mark_eV": -12.4, "upper_mark_eV": -6.2}, "Te 5p": {"electrons_per_atom": 4.2, "centre_eV": -3.21, "lower_mark_eV": -5.5, "upper_mark_eV": -0.7}}, "states_at_the_fermi_level_per_eV_per_atom": 0.36, "mean_states_per_eV_per_atom_in_ranges_from_the_fermi_level": {"−1.5 to 0 eV": 0.8, "−0.3 to 0 eV": 0.46, "0 to 0.3 eV": 0.33, "0 to 1.5 eV": 0.3}, "shares_at_the_fermi_level_percent": {"Te 5p": 51, "Pd 4d": 26, "Ta 5d": 18, "Te 5s": 1, "the rest": 5}, "states_at_the_fermi_level_per_eV_per_atom_of_its_element": {"Pd 4d": 0.28, "Ta 5d": 0.38, "Te 5s": 0.007, "Te 5p": 0.36}}, "structure": {"cell": {"a": 7.746, "b": 3.753, "c": 10.492, "beta": 104.69}, "sites": [["Pd", "2e", 0.0566, 0.25, 0.4267], ["Pd", "2e", 0.6061, 0.25, 0.091], ["Ta", "2e", 0.2127, 0.25, 0.7032], ["Te", "2e", 0.5728, 0.25, 0.8204], ["Te", "2e", 0.6966, 0.25, 0.4768], ["Te", "2e", 0.9591, 0.25, 0.1651]], "relaxed_in": "r²SCAN+rVV10", "starting_structure": "a calculated one from the Alexandria database"}, "ground_state": {"method": "r²SCAN+rVV10", "program": "our DFT code", "energy_above_hull_meV_per_atom": 12, "magnetic_order": "none"}, "notes_on_the_results": {"notes": ["Within 1.5 eV of the Fermi level the density of states, per eV and atom and averaged over about 0.1 eV, is highest (1.08) at −1.30 eV. Within 1.5 eV of the Fermi level it is lowest (0.13) at +0.75 eV."]}, "run_times": {"this_property": ["Our DFT code, r²SCAN+rVV10 single point with density of states (12 atoms, 200 k-points, 1,134-point k-mesh for the density of states): 72 s on 16 vCPUs (AMD EPYC)."]}}